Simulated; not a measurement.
{"series": "Responses to fields and strains: Hf0.5Zr0.5O2 with n Ta on cation sites and n N on anion sites, in a cell of 32 formula units, stress-free", "what_changes": "the number n", "about": "These values are gathered from the members' own records, and the series may have further members that aren't given here. A pair of members is compared in the methods that have both. The methods disagree on it if two put it in opposite orders, each by more than any stated margin, and it's otherwise too close to tell if one is within that margin. Signs are counted likewise. A percentage is null where the mean size is within the margin. Agreement between methods doesn't show that they're right.", "quantities": [{"quantity": "the polar phase's mean static permittivity", "methods_and_checks": ["DFT, for one domain at 0 K, from structures that the learned potential PET-MAD proposed. Each functional has its own relaxations. Against measurements, the static permittivity of stress-free cells in r²SCAN+rVV10 had errors of −31 to +145% (8 values) in HfO2 and its alloys and −11 to +27% (6 values) in ZrO2 and its alloys."], "members": [{"member": "n = 0 (Hf16Zr16O64)", "r²SCAN+rVV10": 22.9, "r²SCAN": 23.6, "PBEsol": 24.2, "LDA": 22.7, "HSE06": 22.7}, {"member": "n = 1 (Zr16Hf15TaO63N)", "r²SCAN+rVV10": 23.3, "r²SCAN": 24.1, "PBEsol": 24.7, "LDA": 23.2, "HSE06": 23.1}, {"member": "n = 2 (Hf15Zr15Ta2O62N2)", "r²SCAN+rVV10": 23.6, "r²SCAN": 24.4, "PBEsol": 24.9, "LDA": 23.4, "HSE06": 23.4}, {"member": "n = 4 (Hf14Zr14Ta4O60N4)", "r²SCAN+rVV10": 24.4, "r²SCAN": 25.3, "PBEsol": 25.7, "LDA": 24.2, "HSE06": 24.2}], "agreement": {"margin": 0.2, "all methods": {"on_each_member's_sign": {"agree": 4, "disagree": 0}, "on_each_pair's_order": {"agree": 5, "disagree": 0, "too_close_to_tell": 1}}, "r²SCAN against r²SCAN+rVV10": {"on_each_member's_sign": {"agree": 4, "disagree": 0}, "on_each_pair's_order": {"agree": 6, "disagree": 0}, "mean_difference": 0.8, "mean_absolute_difference_as_percent_of_the_mean_size": 3.4, "mean_absolute_difference_in_changes_between_members_as_percent_of_their_mean_size": 12.5}, "PBEsol against r²SCAN+rVV10": {"on_each_member's_sign": {"agree": 4, "disagree": 0}, "on_each_pair's_order": {"agree": 5, "disagree": 0, "too_close_to_tell": 1}, "mean_difference": 1.32, "mean_absolute_difference_as_percent_of_the_mean_size": 5.6, "mean_absolute_difference_in_changes_between_members_as_percent_of_their_mean_size": 6.3}, "LDA against r²SCAN+rVV10": {"on_each_member's_sign": {"agree": 4, "disagree": 0}, "on_each_pair's_order": {"agree": 5, "disagree": 0, "too_close_to_tell": 1}, "mean_difference": -0.175, "mean_absolute_difference_as_percent_of_the_mean_size": 0.7, "mean_absolute_difference_in_changes_between_members_as_percent_of_their_mean_size": 6.3}, "HSE06 against r²SCAN+rVV10": {"on_each_member's_sign": {"agree": 4, "disagree": 0}, "on_each_pair's_order": {"agree": 6, "disagree": 0}, "mean_difference": -0.2, "mean_absolute_difference_as_percent_of_the_mean_size": 0.8, "mean_absolute_difference_in_changes_between_members_as_percent_of_their_mean_size": 0.0}}}, {"quantity": "the polar phase's e33, in C/m²", "methods_and_checks": ["DFT, for one domain at 0 K, from structures that the learned potential PET-MAD proposed. Each functional has its own relaxations. Signs are for an axis along the polarisation, as counted from the fluorite structure. This quantity wasn't checked against measurements in HfO2 or ZrO2."], "members": [{"member": "n = 0 (Hf16Zr16O64)", "r²SCAN+rVV10": -1.52, "r²SCAN": -1.37, "PBEsol": -1.44, "LDA": -1.61, "HSE06": -1.35}, {"member": "n = 1 (Zr16Hf15TaO63N)", "r²SCAN+rVV10": -1.48, "r²SCAN": -1.36, "PBEsol": -1.4, "LDA": -1.56, "HSE06": -1.34}, {"member": "n = 2 (Hf15Zr15Ta2O62N2)", "r²SCAN+rVV10": -1.42, "r²SCAN": -1.31, "PBEsol": -1.33, "LDA": -1.48, "HSE06": -1.3}, {"member": "n = 4 (Hf14Zr14Ta4O60N4)", "r²SCAN+rVV10": -1.31, "r²SCAN": -1.21, "PBEsol": -1.22, "LDA": -1.37, "HSE06": -1.21}], "agreement": {"margin": 0.015, "all methods": {"on_each_member's_sign": {"agree": 4, "disagree": 0}, "on_each_pair's_order": {"agree": 5, "disagree": 0, "too_close_to_tell": 1}}, "r²SCAN against r²SCAN+rVV10": {"on_each_member's_sign": {"agree": 4, "disagree": 0}, "on_each_pair's_order": {"agree": 5, "disagree": 0, "too_close_to_tell": 1}, "mean_difference": 0.12, "mean_absolute_difference_as_percent_of_the_mean_size": 8.4, "mean_absolute_difference_in_changes_between_members_as_percent_of_their_mean_size": 23.2}, "PBEsol against r²SCAN+rVV10": {"on_each_member's_sign": {"agree": 4, "disagree": 0}, "on_each_pair's_order": {"agree": 6, "disagree": 0}, "mean_difference": 0.085, "mean_absolute_difference_as_percent_of_the_mean_size": 5.9, "mean_absolute_difference_in_changes_between_members_as_percent_of_their_mean_size": 5.8}, "LDA against r²SCAN+rVV10": {"on_each_member's_sign": {"agree": 4, "disagree": 0}, "on_each_pair's_order": {"agree": 6, "disagree": 0}, "mean_difference": -0.0725, "mean_absolute_difference_as_percent_of_the_mean_size": 5.1, "mean_absolute_difference_in_changes_between_members_as_percent_of_their_mean_size": 15.9}, "HSE06 against r²SCAN+rVV10": {"on_each_member's_sign": {"agree": 4, "disagree": 0}, "on_each_pair's_order": {"agree": 5, "disagree": 0, "too_close_to_tell": 1}, "mean_difference": 0.132, "mean_absolute_difference_as_percent_of_the_mean_size": 9.2, "mean_absolute_difference_in_changes_between_members_as_percent_of_their_mean_size": 33.3}}}, {"quantity": "the polar phase's d33 with its plane clamped, in pm/V", "methods_and_checks": ["DFT, for one domain at 0 K, from structures that the learned potential PET-MAD proposed. Each functional has its own relaxations. Signs are for an axis along the polarisation, as counted from the fluorite structure. This quantity wasn't checked against measurements in HfO2 or ZrO2."], "members": [{"member": "n = 0 (Hf16Zr16O64)", "r²SCAN+rVV10": -3.88, "r²SCAN": -3.48, "PBEsol": -3.82, "LDA": -4.16, "HSE06": -3.32}, {"member": "n = 1 (Zr16Hf15TaO63N)", "r²SCAN+rVV10": -3.75, "r²SCAN": -3.4, "PBEsol": -3.67, "LDA": -3.96, "HSE06": -3.28}, {"member": "n = 2 (Hf15Zr15Ta2O62N2)", "r²SCAN+rVV10": -3.54, "r²SCAN": -3.25, "PBEsol": -3.45, "LDA": -3.71, "HSE06": -3.14}, {"member": "n = 4 (Hf14Zr14Ta4O60N4)", "r²SCAN+rVV10": -3.2, "r²SCAN": -2.95, "PBEsol": -3.09, "LDA": -3.34, "HSE06": -2.87}], "agreement": {"margin": 0.05, "all methods": {"on_each_member's_sign": {"agree": 4, "disagree": 0}, "on_each_pair's_order": {"agree": 5, "disagree": 0, "too_close_to_tell": 1}}, "r²SCAN against r²SCAN+rVV10": {"on_each_member's_sign": {"agree": 4, "disagree": 0}, "on_each_pair's_order": {"agree": 6, "disagree": 0}, "mean_difference": 0.323, "mean_absolute_difference_as_percent_of_the_mean_size": 9.0, "mean_absolute_difference_in_changes_between_members_as_percent_of_their_mean_size": 22.7}, "PBEsol against r²SCAN+rVV10": {"on_each_member's_sign": {"agree": 4, "disagree": 0}, "on_each_pair's_order": {"agree": 6, "disagree": 0}, "mean_difference": 0.085, "mean_absolute_difference_as_percent_of_the_mean_size": 2.4, "mean_absolute_difference_in_changes_between_members_as_percent_of_their_mean_size": 7.1}, "LDA against r²SCAN+rVV10": {"on_each_member's_sign": {"agree": 4, "disagree": 0}, "on_each_pair's_order": {"agree": 6, "disagree": 0}, "mean_difference": -0.2, "mean_absolute_difference_as_percent_of_the_mean_size": 5.6, "mean_absolute_difference_in_changes_between_members_as_percent_of_their_mean_size": 20.4}, "HSE06 against r²SCAN+rVV10": {"on_each_member's_sign": {"agree": 4, "disagree": 0}, "on_each_pair's_order": {"agree": 5, "disagree": 0, "too_close_to_tell": 1}, "mean_difference": 0.44, "mean_absolute_difference_as_percent_of_the_mean_size": 12.2, "mean_absolute_difference_in_changes_between_members_as_percent_of_their_mean_size": 33.8}}}, {"quantity": "the tetragonal phase's mean static permittivity", "methods_and_checks": ["DFT, for one domain at 0 K, from structures that the learned potential PET-MAD proposed. Each functional has its own relaxations. Against measurements, the static permittivity of stress-free cells in r²SCAN+rVV10 had errors of −31 to +145% (8 values) in HfO2 and its alloys and −11 to +27% (6 values) in ZrO2 and its alloys."], "members": [{"member": "n = 0 (Hf16Zr16O64)", "r²SCAN+rVV10": 60.2, "r²SCAN": 77.3, "PBEsol": 63.4, "LDA": 46.2, "HSE06": 62.9}, {"member": "n = 1 (Zr16Hf15TaO63N)", "r²SCAN+rVV10": 66.2, "r²SCAN": 77.6, "PBEsol": 69.5, "LDA": 47.6, "HSE06": 68.1}, {"member": "n = 2 (Hf15Zr15Ta2O62N2)", "note": "In r²SCAN and HSE06 the tetragonal cell has distorted with the cell's own period, and only 43 to 47% of the Hf and Zr that could have eight bonds keep them. That can halve its permittivity. The other methods are in a less distorted form. In r²SCAN+rVV10 the tetragonal cell would deform if it were wholly free, so its permittivity is only that of a held cell. The other methods weren't tested for that.", "PBEsol": 61.2, "LDA": 54.2, "HSE06": 35.4}, {"member": "n = 4 (Hf14Zr14Ta4O60N4)", "note": "In every method the tetragonal cell has distorted with the cell's own period, and only 71 to 75% of the Hf and Zr that could have eight bonds keep them. That can halve its permittivity. The tetragonal phase's atoms moved further after its cell was relaxed, which leaves a stress of 0.7 GPa in r²SCAN+rVV10.", "r²SCAN+rVV10": 46.7, "r²SCAN": 59.5, "PBEsol": 51.2, "LDA": 46.9, "HSE06": 50.8}]}, {"quantity": "the monoclinic phase's mean static permittivity", "methods_and_checks": ["DFT, for one domain at 0 K, from structures that the learned potential PET-MAD proposed. Each functional has its own relaxations. Against measurements, the static permittivity of stress-free cells in r²SCAN+rVV10 had errors of −31 to +145% (8 values) in HfO2 and its alloys and −11 to +27% (6 values) in ZrO2 and its alloys."], "members": [{"member": "n = 0 (Hf16Zr16O64)", "r²SCAN+rVV10": 18.5, "r²SCAN": 18.8, "PBEsol": 19.4, "LDA": 18.5, "HSE06": 18.1}, {"member": "n = 1 (Zr16Hf15TaO63N)", "r²SCAN+rVV10": 18.7, "r²SCAN": 19.1, "PBEsol": 19.6, "LDA": 18.7, "HSE06": 18.3}, {"member": "n = 2 (Hf15Zr15Ta2O62N2)", "r²SCAN+rVV10": 19.0, "r²SCAN": 19.3, "PBEsol": 19.9, "LDA": 18.9, "HSE06": 18.6}, {"member": "n = 4 (Hf14Zr14Ta4O60N4)", "r²SCAN+rVV10": 19.8, "r²SCAN": 20.2, "PBEsol": 20.7, "LDA": 19.7, "HSE06": 19.4}], "agreement": {"margin": 0.2, "all methods": {"on_each_member's_sign": {"agree": 4, "disagree": 0}, "on_each_pair's_order": {"agree": 4, "disagree": 0, "too_close_to_tell": 2}}, "r²SCAN against r²SCAN+rVV10": {"on_each_member's_sign": {"agree": 4, "disagree": 0}, "on_each_pair's_order": {"agree": 4, "disagree": 0, "too_close_to_tell": 2}, "mean_difference": 0.35, "mean_absolute_difference_as_percent_of_the_mean_size": 1.8, "mean_absolute_difference_in_changes_between_members_as_percent_of_their_mean_size": 9.5}, "PBEsol against r²SCAN+rVV10": {"on_each_member's_sign": {"agree": 4, "disagree": 0}, "on_each_pair's_order": {"agree": 5, "disagree": 0, "too_close_to_tell": 1}, "mean_difference": 0.9, "mean_absolute_difference_as_percent_of_the_mean_size": 4.7, "mean_absolute_difference_in_changes_between_members_as_percent_of_their_mean_size": 0.0}, "LDA against r²SCAN+rVV10": {"on_each_member's_sign": {"agree": 4, "disagree": 0}, "on_each_pair's_order": {"agree": 4, "disagree": 0, "too_close_to_tell": 2}, "mean_difference": -0.05, "mean_absolute_difference_as_percent_of_the_mean_size": 0.3, "mean_absolute_difference_in_changes_between_members_as_percent_of_their_mean_size": 9.5}, "HSE06 against r²SCAN+rVV10": {"on_each_member's_sign": {"agree": 4, "disagree": 0}, "on_each_pair's_order": {"agree": 5, "disagree": 0, "too_close_to_tell": 1}, "mean_difference": -0.4, "mean_absolute_difference_as_percent_of_the_mean_size": 2.1, "mean_absolute_difference_in_changes_between_members_as_percent_of_their_mean_size": 0.0}}}]}